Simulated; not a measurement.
{"formula": "TiTe2", "space_group": "P-3m1", "property": "relaxed structure and ground state", "method": {"name": "rVV10", "program": "VASP 6.6.1", "in_general": "The crystal is relaxed with density functional theory in VASP, a plane-wave PAW code, using rVV10, a nonlocal van der Waals functional, with spin. DFT starts from a learned potential's guess (PET-MAD or PET-OMat) where that lies near the starting structure, and from the starting structure too where the guess goes far. A few collinear magnetic orders are tried wherever a moment survives, and the relaxation keeps the starting symmetry unless such an order lowers it. All this is at 0 K, for perfectly ordered crystals, without zero-point energy, spin–orbit coupling or a Hubbard U. VASP gives the energies, forces and stresses, and our own optimiser moves the atoms and the cell, with the stress corrected for the finite cutoff."}, "structure": {"cell": {"a": 3.833, "c": 6.642}, "sites": [["Ti", "1a", 0, 0, 0], ["Te", "2d", "1/3", "2/3", 0.2596]], "relaxed_in": "rVV10", "starting_structure": "a measured one from the Crystallography Open Database", "before_relaxation": {"space_group": "P-3m1", "cell": {"a": 3.777, "c": 6.498}, "sites": [["Ti", "1a", 0, 0, 0], ["Te", "2d", "1/3", "2/3", 0.2628]]}}, "values": {"volume_Å3_per_atom": 28.17, "density_g_per_cm3": 5.95, "formation_energy_eV_per_atom": -0.637, "band_gap_eV": 0.0, "magnetic_order": "none"}, "measured": ["Measured at an unlisted temperature: a = 3.777 Å and c = 6.498 Å (Arnaud and Chevreton, Journal of Solid State Chemistry, 1981; COD 1008063). The relaxed volume is 5.3% larger. In the measured cell, the relaxed fractional coordinates put every atom within 0.03 Å of its measured place."], "notes_on_the_results": {"notes": ["Relaxed TiTe₂: space group P-3m1, 3 atoms in the primitive cell, 28.17 Å³ per atom, 5.95 g/cm³", "Neighbours: Ti has 6 Te at 2.81 Å [TiTe₆ octahedron, angles 86 to 94°]. Te has 3 Ti at 2.81 Å. The shortest Ti–Ti distance is 3.83 Å.", "The strongest bonds, judged by their lengths, form layers, and the shortest contact between those is Te–Te at 3.89 Å.", "Formation energy: −0.637 eV per atom, from hcp Ti (space group P6_3/mmc) and trigonal Te (space group P3_121).", "Magnetism: no moments. No lower state came from starting with parallel spins.", "Band gap (rVV10): none, so it is a metal. The density of states at the Fermi level, averaged over about 0.1 eV, is 0.53 per eV per atom."]}, "run_times": {"this_calculation": ["VASP, rVV10 single point, 3 runs (3 atoms, light settings): from 21 s (320 k-points) to 47 s (320 k-points, spin-polarised) on 16 vCPUs, summing to 90 s.", "The learned potential PET-OMat, finite-difference Hessian to precondition DFT's relaxation, 2 runs (3 atoms): 12 s each on 4 vCPUs (AMD EPYC).", "VASP, rVV10 relaxation, 2 runs (3 atoms): 96 s (288 k-points, 5 steps) and 3.2 min (1,536 k-points, 3 steps) on 16 vCPUs (Intel Xeon).", "VASP, rVV10 single point with band energies (3 atoms, 600 k-points, bands at 161 k-points): 49 s on 16 vCPUs (AMD EPYC).", "Together these used 1.9 vCPU-hours."]}}